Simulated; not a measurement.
{"material": "amorphous Si₀.₆Sr₀.₄O₁.₆ on GaN", "family": "amorphous insulators on GaN and silicon carbide", "design": {"channel": "GaN", "host": "Si", "guest": "Sr", "share": 0.4, "nitrogen": 0}, "what": "one periodic stack of amorphous Si₀.₆Sr₀.₄O₁.₆ and GaN(0001), with two interfaces", "formula": "Ga120Sr18H18N120O81Si27", "method": "Quenched from the melt with the learned potential PET-MAD, and partly relaxed in r²SCAN with the channel's inner planes held. The barriers use this stack's line-up, HSE06 edges for the channel, and dielectric-dependent PBE0 edges for the vibrating glass. The channel is two mirrored halves, whose backs are capped with hydrogen and face each other across a gap.", "check_against_measurements": {"summary": "Barriers for holes were compared with 18 photoemission values from three groups, mostly of simple oxides on GaN. A change of insulator within one group's values was 0.63 eV off, against 1.03 eV for predicting no change, but among the metal oxides alone it was hardly better than predicting no change. Barriers for electrons failed the same check (1.6 eV off, no better than no change), and oxynitrides, the interface's own dipole and the other properties are unchecked.", "properties": {"barrier for holes": {"bar": "missed, with an error in a change of 0.63 eV, where 0.5 was allowed and predicting no change gives 1.03", "least_change_taken_as_resolved": "0.65 eV"}}, "failed": {"barrier for electrons": "an error in a change of 1.63 eV, against a bar of 0.50 and 1.60 for predicting no change"}}, "known_limit": "Against 12 measured cases on GaN and SiC, ten of this method's conduction edges were within about 0.8 eV, as often high as low. MgO's was about 3 eV too low, and that of an oxide of Al and Ti 1.5 eV too high. So a change in the barrier for electrons between insulators was no better than predicting none.", "caveats": ["By our own rule, a cell is partly crystallised if its cations' strongest Bragg peak is over half a perfect crystal's. Glassy ones have 0.15 to 0.4 of it, and some lie between.", "The hybrid's gaps of these glasses can miss those of real films by about 2 eV either way. Silica's is 9.9 eV against a measured 8.9 (Afanas'ev and Stesmans, 2000), and MgO's barriers on GaN are 2.3 eV for holes and 0.1 for electrons, against a measured 1.2 and 2.8 (Supardan and colleagues, 2019)."], "against_photoemission": "This very pair wasn't compared. In the check's SiO₂ on GaN, the barrier for holes is within 0.1 eV of the median of 2 series of measurements (whose values span 1.2 eV). This design may miss by another amount.", "quench_ps": 13.8, "partly_crystallised": false, "strongest_bragg_peak_of_the_cations": 0.172, "barriers_ev": {"electrons": 2.126, "holes": 2.437}, "r2scan_gap_at_one_k_point_ev": 1.929, "largest_force_left_ev_angstrom": 0.095, "structure_from_learned_potential": {"lattice_angstrom": [[9.567, 5.524, 0.0], [-9.567, 5.524, 0.0], [0.0, 0.0, 50.426]], "sites_fractional": [["Ga", 0.9985, 0.5005, 0.5575], ["Ga", 0.1664, 0.8323, 0.5539], ["Ga", 0.9997, 0.9978, 0.5556], ["Ga", 0.1657, 0.3359, 0.5539], ["Ga", 0.3323, 0.6689, 0.5555], ["Ga", 0.3324, 0.1679, 0.56], ["Ga", 0.4955, 0.499, 0.5555], ["Ga", 0.6656, 0.8314, 0.5543], ["Ga", 0.501, 0.9983, 0.5601], ["Ga", 0.6642, 0.334, 0.5597], ["Ga", 0.835, 0.6659, 0.5585], ["Ga", 0.8331, 0.1645, 0.5547], ["N", 0.1656, 0.6637, 0.5427], ["N", 0.3362, 0.0026, 0.545], ["N", 0.1655, 0.1665, 0.5442], ["N", 0.3325, 0.5025, 0.542], ["N", 0.4997, 0.8342, 0.5438], ["N", 0.4976, 0.3323, 0.5447], ["N", 0.6676, 0.6639, 0.5445], ["N", 0.8336, 0.9984, 0.5423], ["N", 0.6651, 0.1663, 0.5451], ["N", 0.8302, 0.4982, 0.5445], ["N", 0.9976, 0.8323, 0.5431], ["N", 0.997, 0.3343, 0.5436], ["Ga", 0.1663, 0.6655, 0.5046], ["Ga", 0.335, 0.0015, 0.506], ["Ga", 0.1674, 0.1662, 0.5053], ["Ga", 0.3338, 0.5009, 0.5042], ["Ga", 0.4996, 0.8342, 0.5051], ["Ga", 0.4998, 0.3324, 0.5059], ["Ga", 0.6675, 0.6657, 0.5053], ["Ga", 0.8338, 0.0, 0.5043], ["Ga", 0.6654, 0.1667, 0.506], ["Ga", 0.8323, 0.4993, 0.506], ["Ga", 0.9989, 0.8327, 0.5048], ["Ga", 0.9993, 0.3341, 0.5048], ["N", 0.0, 0.5, 0.4922], ["N", 0.1667, 0.8333, 0.4922], ["N", 0.0, 0.0, 0.4922], ["N", 0.1667, 0.3333, 0.4922], ["N", 0.3333, 0.6667, 0.4922], ["N", 0.3333, 0.1667, 0.4922], ["N", 0.5, 0.5, 0.4922], ["N", 0.6667, 0.8333, 0.4922], ["N", 0.5, 0.0, 0.4922], ["N", 0.6667, 0.3333, 0.4922], ["N", 0.8333, 0.6667, 0.4922], ["N", 0.8333, 0.1667, 0.4922], ["Ga", 0.0, 0.5, 0.4534], ["Ga", 0.1667, 0.8333, 0.4534], ["Ga", 0.0, 0.0, 0.4534], ["Ga", 0.1667, 0.3333, 0.4534], ["Ga", 0.3333, 0.6667, 0.4534], ["Ga", 0.3333, 0.1667, 0.4534], ["Ga", 0.5, 0.5, 0.4534], ["Ga", 0.6667, 0.8333, 0.4534], ["Ga", 0.5, 0.0, 0.4534], ["Ga", 0.6667, 0.3333, 0.4534], ["Ga", 0.8333, 0.6667, 0.4534], ["Ga", 0.8333, 0.1667, 0.4534], ["N", 0.1667, 0.6667, 0.4407], ["N", 0.3333, 1.0, 0.4407], ["N", 0.1667, 0.1667, 0.4407], ["N", 0.3333, 0.5, 0.4407], ["N", 0.5, 0.8333, 0.4407], ["N", 0.5, 0.3333, 0.4407], ["N", 0.6667, 0.6667, 0.4407], ["N", 0.8333, 1.0, 0.4407], ["N", 0.6667, 0.1667, 0.4407], ["N", 0.8333, 0.5, 0.4407], ["N", 0.0, 0.8333, 0.4407], ["N", 1.0, 0.3333, 0.4407], ["Ga", 0.1667, 0.6667, 0.4019], ["Ga", 0.3333, 1.0, 0.4019], ["Ga", 0.1667, 0.1667, 0.4019], ["Ga", 0.3333, 0.5, 0.4019], ["Ga", 0.5, 0.8333, 0.4019], ["Ga", 0.5, 0.3333, 0.4019], ["Ga", 0.6667, 0.6667, 0.4019], ["Ga", 0.8333, 1.0, 0.4019], ["Ga", 0.6667, 0.1667, 0.4019], ["Ga", 0.8333, 0.5, 0.4019], ["Ga", 0.0, 0.8333, 0.4019], ["Ga", 1.0, 0.3333, 0.4019], ["N", 0.0, 0.5, 0.3892], ["N", 0.1667, 0.8333, 0.3892], ["N", 0.0, 0.0, 0.3892], ["N", 0.1667, 0.3333, 0.3892], ["N", 0.3333, 0.6667, 0.3892], ["N", 0.3333, 0.1667, 0.3892], ["N", 0.5, 0.5, 0.3892], ["N", 0.6667, 0.8333, 0.3892], ["N", 0.5, 0.0, 0.3892], ["N", 0.6667, 0.3333, 0.3892], ["N", 0.8333, 0.6667, 0.3892], ["N", 0.8333, 0.1667, 0.3892], ["Ga", 0.0, 0.5, 0.3504], ["Ga", 0.1667, 0.8333, 0.3504], ["Ga", 0.0, 0.0, 0.3504], ["Ga", 0.1667, 0.3333, 0.3504], ["Ga", 0.3333, 0.6667, 0.3504], ["Ga", 0.3333, 0.1667, 0.3504], ["Ga", 0.5, 0.5, 0.3504], ["Ga", 0.6667, 0.8333, 0.3504], ["Ga", 0.5, 0.0, 0.3504], ["Ga", 0.6667, 0.3333, 0.3504], ["Ga", 0.8333, 0.6667, 0.3504], ["Ga", 0.8333, 0.1667, 0.3504], ["N", 0.1667, 0.6667, 0.3377], ["N", 0.3333, 1.0, 0.3377], ["N", 0.1667, 0.1667, 0.3377], ["N", 0.3333, 0.5, 0.3377], ["N", 0.5, 0.8333, 0.3377], ["N", 0.5, 0.3333, 0.3377], ["N", 0.6667, 0.6667, 0.3377], ["N", 0.8333, 1.0, 0.3377], ["N", 0.6667, 0.1667, 0.3377], ["N", 0.8333, 0.5, 0.3377], ["N", 0.0, 0.8333, 0.3377], ["N", 1.0, 0.3333, 0.3377], ["H", 0.3333, 1.0, 0.3175], ["H", 0.1667, 0.1667, 0.3175], ["H", 0.3333, 0.5, 0.3175], ["H", 0.5, 0.8333, 0.3175], ["H", 0.6667, 0.6667, 0.3175], ["H", 0.6667, 0.1667, 0.3175], ["H", 0.8333, 0.5, 0.3175], ["H", 0.0, 0.8333, 0.3175], ["H", 1.0, 0.3333, 0.3175], ["Ga", 0.9918, 0.4807, 0.9951], ["Ga", 0.1635, 0.8287, 0.9983], ["Ga", 0.9981, 0.005, 0.9989], ["Ga", 0.1734, 0.3323, 1.0], ["Ga", 0.3203, 0.6571, 0.0047], ["Ga", 0.3369, 0.163, 0.9992], ["Ga", 0.5039, 0.4956, 0.9997], ["Ga", 0.6624, 0.8337, 0.0004], ["Ga", 0.4924, 0.9942, 0.0024], ["Ga", 0.6838, 0.3328, 0.0006], ["Ga", 0.8384, 0.67, 0.0068], ["Ga", 0.827, 0.179, 0.998], ["N", 0.1561, 0.6593, 0.0127], ["N", 0.3288, 0.9964, 0.0131], ["N", 0.1696, 0.1625, 0.0125], ["N", 0.3401, 0.5008, 0.013], ["N", 0.4921, 0.8249, 0.0133], ["N", 0.5084, 0.3315, 0.0119], ["N", 0.6671, 0.6677, 0.0114], ["N", 0.8285, 0.002, 0.0117], ["N", 0.6573, 0.1563, 0.0145], ["N", 0.8397, 0.5074, 0.0139], ["N", 0.0005, 0.84, 0.0125], ["N", 0.0054, 0.3258, 0.0126], ["Ga", 0.1632, 0.6653, 0.0512], ["Ga", 0.3326, 0.0, 0.0514], ["Ga", 0.167, 0.166, 0.051], ["Ga", 0.3336, 0.499, 0.052], ["Ga", 0.4994, 0.833, 0.0522], ["Ga", 0.5012, 0.3321, 0.0509], ["Ga", 0.6654, 0.6667, 0.0519], ["Ga", 0.8336, 0.0019, 0.0505], ["Ga", 0.6666, 0.1655, 0.0521], ["Ga", 0.8349, 0.4992, 0.0522], ["Ga", 0.0026, 0.8367, 0.0517], ["Ga", 0.0004, 0.3323, 0.0507], ["N", 0.0, 0.5, 0.0642], ["N", 0.1667, 0.8333, 0.0642], ["N", 0.0, 0.0, 0.0642], ["N", 0.1667, 0.3333, 0.0642], ["N", 0.3333, 0.6667, 0.0642], ["N", 0.3333, 0.1667, 0.0642], ["N", 0.5, 0.5, 0.0642], ["N", 0.6667, 0.8333, 0.0642], ["N", 0.5, 0.0, 0.0642], ["N", 0.6667, 0.3333, 0.0642], ["N", 0.8333, 0.6667, 0.0642], ["N", 0.8333, 0.1667, 0.0642], ["Ga", 0.0, 0.5, 0.103], ["Ga", 0.1667, 0.8333, 0.103], ["Ga", 0.0, 0.0, 0.103], ["Ga", 0.1667, 0.3333, 0.103], ["Ga", 0.3333, 0.6667, 0.103], ["Ga", 0.3333, 0.1667, 0.103], ["Ga", 0.5, 0.5, 0.103], ["Ga", 0.6667, 0.8333, 0.103], ["Ga", 0.5, 0.0, 0.103], ["Ga", 0.6667, 0.3333, 0.103], ["Ga", 0.8333, 0.6667, 0.103], ["Ga", 0.8333, 0.1667, 0.103], ["N", 0.1667, 0.6667, 0.1157], ["N", 0.3333, 1.0, 0.1157], ["N", 0.1667, 0.1667, 0.1157], ["N", 0.3333, 0.5, 0.1157], ["N", 0.5, 0.8333, 0.1157], ["N", 0.5, 0.3333, 0.1157], ["N", 0.6667, 0.6667, 0.1157], ["N", 0.8333, 1.0, 0.1157], ["N", 0.6667, 0.1667, 0.1157], ["N", 0.8333, 0.5, 0.1157], ["N", 0.0, 0.8333, 0.1157], ["N", 1.0, 0.3333, 0.1157], ["Ga", 0.1667, 0.6667, 0.1545], ["Ga", 0.3333, 1.0, 0.1545], ["Ga", 0.1667, 0.1667, 0.1545], ["Ga", 0.3333, 0.5, 0.1545], ["Ga", 0.5, 0.8333, 0.1545], ["Ga", 0.5, 0.3333, 0.1545], ["Ga", 0.6667, 0.6667, 0.1545], ["Ga", 0.8333, 1.0, 0.1545], ["Ga", 0.6667, 0.1667, 0.1545], ["Ga", 0.8333, 0.5, 0.1545], ["Ga", 0.0, 0.8333, 0.1545], ["Ga", 1.0, 0.3333, 0.1545], ["N", 0.0, 0.5, 0.1672], ["N", 0.1667, 0.8333, 0.1672], ["N", 0.0, 0.0, 0.1672], ["N", 0.1667, 0.3333, 0.1672], ["N", 0.3333, 0.6667, 0.1672], ["N", 0.3333, 0.1667, 0.1672], ["N", 0.5, 0.5, 0.1672], ["N", 0.6667, 0.8333, 0.1672], ["N", 0.5, 0.0, 0.1672], ["N", 0.6667, 0.3333, 0.1672], ["N", 0.8333, 0.6667, 0.1672], ["N", 0.8333, 0.1667, 0.1672], ["Ga", 0.0, 0.5, 0.206], ["Ga", 0.1667, 0.8333, 0.206], ["Ga", 0.0, 0.0, 0.206], ["Ga", 0.1667, 0.3333, 0.206], ["Ga", 0.3333, 0.6667, 0.206], ["Ga", 0.3333, 0.1667, 0.206], ["Ga", 0.5, 0.5, 0.206], ["Ga", 0.6667, 0.8333, 0.206], ["Ga", 0.5, 0.0, 0.206], ["Ga", 0.6667, 0.3333, 0.206], ["Ga", 0.8333, 0.6667, 0.206], ["Ga", 0.8333, 0.1667, 0.206], ["N", 0.1667, 0.6667, 0.2187], ["N", 0.3333, 1.0, 0.2187], ["N", 0.1667, 0.1667, 0.2187], ["N", 0.3333, 0.5, 0.2187], ["N", 0.5, 0.8333, 0.2187], ["N", 0.5, 0.3333, 0.2187], ["N", 0.6667, 0.6667, 0.2187], ["N", 0.8333, 1.0, 0.2187], ["N", 0.6667, 0.1667, 0.2187], ["N", 0.8333, 0.5, 0.2187], ["N", 0.0, 0.8333, 0.2187], ["N", 1.0, 0.3333, 0.2187], ["H", 0.3333, 1.0, 0.2389], ["H", 0.1667, 0.1667, 0.2389], ["H", 0.3333, 0.5, 0.2389], ["H", 0.5, 0.8333, 0.2389], ["H", 0.6667, 0.6667, 0.2389], ["H", 0.6667, 0.1667, 0.2389], ["H", 0.8333, 0.5, 0.2389], ["H", 0.0, 0.8333, 0.2389], ["H", 1.0, 0.3333, 0.2389], ["O", 0.0001, 0.524, 0.5938], ["O", 0.3015, 0.1825, 0.7015], ["O", 0.7108, 0.6563, 0.8023], ["O", 0.1652, 0.835, 0.9639], ["O", 0.4334, 0.9606, 0.7983], ["Sr", 0.3748, 0.3437, 0.7826], ["Sr", 0.15, 0.1093, 0.8645], ["Si", 0.9215, 0.0923, 0.9443], ["O", 0.6208, 0.6115, 0.645], ["O", 0.5061, 0.983, 0.5962], ["O", 0.2223, 0.76, 0.8569], ["O", 0.6394, 0.8005, 0.8937], ["Si", 0.5871, 0.6939, 0.8117], ["Sr", 0.6432, 0.0391, 0.8278], ["O", 0.0212, 0.998, 0.7963], ["O", 0.7398, 0.0645, 0.874], ["O", 0.5214, 0.3311, 0.7328], ["Si", 0.3354, 0.7961, 0.7244], ["O", 0.1013, 0.2613, 0.7854], ["O", 0.1256, 0.2171, 0.6713], ["O", 0.4601, 0.5035, 0.5916], ["O", 0.7502, 0.8725, 0.7191], ["Sr", 0.7294, 0.3771, 0.755], ["O", 0.024, 0.2539, 0.9386], ["Sr", 0.3002, 0.9634, 0.6208], ["O", 0.2036, 0.6461, 0.7156], ["O", 0.3152, 0.1673, 0.5958], ["O", 0.7847, 0.087, 0.9604], ["O", 0.506, 0.9872, 0.9657], ["O", 0.7077, 0.6225, 0.8845], ["Si", 0.4712, 0.2788, 0.7036], ["Si", 0.1328, 0.7942, 0.8768], ["Si", 0.0003, 0.2853, 0.7649], ["O", 0.0583, 0.961, 0.6825], ["Si", 0.3127, 0.9362, 0.779], ["O", 0.8124, 0.9853, 0.6339], ["O", 0.1526, 0.8332, 0.7924], ["Si", 0.0581, 0.492, 0.723], ["Sr", 0.2567, 0.6779, 0.8171], ["O", 0.9354, 0.5243, 0.729], ["Sr", 0.5031, 0.3702, 0.6234], ["O", 0.5967, 0.3856, 0.7953], ["Si", 0.1905, 0.1138, 0.6762], ["O", 0.3618, 0.3351, 0.9204], ["Si", 0.302, 0.421, 0.9023], ["O", 0.8694, 0.6736, 0.595], ["Si", 0.3711, 0.3317, 0.9527], ["O", 0.4735, 0.781, 0.7278], ["O", 0.1021, 0.4333, 0.7497], ["Sr", 0.913, 0.1185, 0.6985], ["Si", 0.6195, 0.5906, 0.6764], ["O", 0.3709, 0.1894, 0.9621], ["Sr", 0.6912, 0.1734, 0.6196], ["O", 0.9797, 0.0133, 0.9622], ["Si", 0.6025, 0.826, 0.7068], ["Sr", 0.8037, 0.9091, 0.7657], ["O", 0.5419, 0.6831, 0.6878], ["Si", 0.8298, 0.9895, 0.602], ["O", 0.8204, 0.3334, 0.9778], ["O", 0.6459, 0.8532, 0.8031], ["O", 0.9781, 0.1406, 0.8339], ["O", 0.0377, 0.387, 0.6993], ["Si", 0.8996, 0.3953, 0.8102], ["O", 0.6934, 0.8497, 0.5908], ["O", 0.1457, 0.803, 0.5894], ["O", 0.0498, 0.4647, 0.8235], ["Sr", 0.5291, 0.7953, 0.6264], ["Si", 0.8242, 0.5995, 0.8679], ["O", 0.7844, 0.2844, 0.8298], ["Si", 0.0125, 0.6696, 0.6041], ["O", 0.7728, 0.6514, 0.6876], ["O", 0.5103, 0.4189, 0.6835], ["O", 0.5396, 0.1801, 0.6923], ["O", 0.9701, 0.7464, 0.8644], ["O", 0.863, 0.5975, 0.9354], ["Si", 0.0989, 0.4253, 0.9394], ["O", 0.1211, 0.4986, 0.9681], ["O", 0.2482, 0.4947, 0.9237], ["Sr", 0.7005, 0.669, 0.9349], ["O", 0.1814, 0.3209, 0.8827], ["Si", 0.7122, 0.9686, 0.8987], ["O", 0.3075, 0.8531, 0.7515], ["O", 0.8626, 0.5166, 0.7985], ["O", 0.6256, 0.8224, 0.9631], ["O", 0.8443, 0.1369, 0.5914], ["O", 0.4337, 0.5821, 0.8019], ["Sr", 0.2644, 0.4603, 0.6803], ["Si", 0.0954, 0.9317, 0.7779], ["Sr", 0.3048, 0.9654, 0.9321], ["O", 0.4959, 0.0018, 0.6521], ["O", 0.098, 0.7052, 0.9052], ["O", 0.2435, 0.3337, 0.9671], ["O", 0.8538, 0.0057, 0.9167], ["Si", 0.5016, 0.0195, 0.6835], ["O", 0.989, 0.4457, 0.9211], ["Si", 0.319, 0.505, 0.6021], ["O", 0.0425, 0.7129, 0.6349], ["Sr", 0.1359, 0.1908, 0.621], ["O", 0.9154, 0.1524, 0.7463], ["O", 0.2637, 0.0526, 0.7706], ["Sr", 0.8781, 0.786, 0.643], ["Sr", 0.9555, 0.3107, 0.8652], ["O", 0.1798, 0.3714, 0.5901], ["O", 0.6204, 0.9732, 0.6927], ["O", 0.8611, 0.501, 0.8862], ["Si", 0.0822, 0.1561, 0.8107], ["O", 0.4416, 0.5447, 0.8876], ["O", 0.2808, 0.1279, 0.65], ["Si", 0.5882, 0.6617, 0.8755], ["O", 0.7383, 0.5206, 0.8418], ["O", 0.3401, 0.6554, 0.5928], ["Si", 0.9517, 0.5679, 0.9147], ["O", 0.3145, 0.4878, 0.6339], ["Sr", 0.9825, 0.7592, 0.7118], ["Si", 0.6226, 0.9613, 0.9526], ["O", 0.3616, 0.905, 0.7], ["O", 0.9732, 0.9911, 0.5932], ["O", 0.2033, 0.9543, 0.8868], ["O", 0.5861, 0.6931, 0.8449], ["O", 0.6504, 0.3267, 0.5957], ["O", 0.5152, 0.4753, 0.9626], ["O", 0.8857, 0.3083, 0.7818], ["Si", 0.7216, 0.5164, 0.8097], ["O", 0.6032, 0.9713, 0.921], ["O", 0.9913, 0.8594, 0.7539], ["O", 0.237, 0.2041, 0.8207]]}, "structure_after_r2scan": {"lattice_angstrom": [[9.567, 5.524, 0.0], [-9.567, 5.524, 0.0], [0.0, 0.0, 50.426]], "sites_fractional": [["Ga", 0.9996, 0.5014, 0.5573], ["Ga", 0.1674, 0.8328, 0.5538], ["Ga", 0.0006, 0.9986, 0.5553], ["Ga", 0.1665, 0.3362, 0.5538], ["Ga", 0.3332, 0.669, 0.5554], ["Ga", 0.3331, 0.1685, 0.5597], ["Ga", 0.4968, 0.4996, 0.5551], ["Ga", 0.6668, 0.8322, 0.5544], ["Ga", 0.5017, 0.9988, 0.5598], ["Ga", 0.6652, 0.3346, 0.5596], ["Ga", 0.8364, 0.6665, 0.5582], ["Ga", 0.8339, 0.1653, 0.5546], ["N", 0.1668, 0.6644, 0.5427], ["N", 0.3368, 0.003, 0.545], ["N", 0.1664, 0.1672, 0.5441], ["N", 0.3334, 0.503, 0.542], ["N", 0.5007, 0.8344, 0.5438], ["N", 0.4987, 0.3329, 0.5446], ["N", 0.669, 0.665, 0.5445], ["N", 0.8344, 0.9992, 0.5423], ["N", 0.6661, 0.167, 0.5451], ["N", 0.8315, 0.499, 0.5444], ["N", 0.9987, 0.8331, 0.5431], ["N", 0.998, 0.335, 0.5436], ["Ga", 0.1664, 0.6656, 0.5046], ["Ga", 0.3351, 0.0017, 0.5059], ["Ga", 0.1675, 0.1664, 0.5052], ["Ga", 0.3338, 0.501, 0.5041], ["Ga", 0.4997, 0.8343, 0.5051], ["Ga", 0.4999, 0.3325, 0.5059], ["Ga", 0.6677, 0.666, 0.5053], ["Ga", 0.8339, 0.0002, 0.5042], ["Ga", 0.6655, 0.1669, 0.506], ["Ga", 0.8324, 0.4994, 0.5058], ["Ga", 0.999, 0.8328, 0.5048], ["Ga", 0.9995, 0.3343, 0.5048], ["N", 0.0, 0.5, 0.4922], ["N", 0.1667, 0.8333, 0.4922], ["N", 0.0, 0.0, 0.4922], ["N", 0.1667, 0.3333, 0.4922], ["N", 0.3333, 0.6667, 0.4922], ["N", 0.3333, 0.1667, 0.4922], ["N", 0.5, 0.5, 0.4922], ["N", 0.6667, 0.8333, 0.4922], ["N", 0.5, 0.0, 0.4922], ["N", 0.6667, 0.3333, 0.4922], ["N", 0.8333, 0.6667, 0.4922], ["N", 0.8333, 0.1667, 0.4922], ["Ga", 0.0, 0.5, 0.4534], ["Ga", 0.1667, 0.8333, 0.4534], ["Ga", 0.0, 0.0, 0.4534], ["Ga", 0.1667, 0.3333, 0.4534], ["Ga", 0.3333, 0.6667, 0.4534], ["Ga", 0.3333, 0.1667, 0.4534], ["Ga", 0.5, 0.5, 0.4534], ["Ga", 0.6667, 0.8333, 0.4534], ["Ga", 0.5, 0.0, 0.4534], ["Ga", 0.6667, 0.3333, 0.4534], ["Ga", 0.8333, 0.6667, 0.4534], ["Ga", 0.8333, 0.1667, 0.4534], ["N", 0.1667, 0.6667, 0.4407], ["N", 0.3333, 1.0, 0.4407], ["N", 0.1667, 0.1667, 0.4407], ["N", 0.3333, 0.5, 0.4407], ["N", 0.5, 0.8333, 0.4407], ["N", 0.5, 0.3333, 0.4407], ["N", 0.6667, 0.6667, 0.4407], ["N", 0.8333, 1.0, 0.4407], ["N", 0.6667, 0.1667, 0.4407], ["N", 0.8333, 0.5, 0.4407], ["N", 0.0, 0.8333, 0.4407], ["N", 1.0, 0.3333, 0.4407], ["Ga", 0.1667, 0.6667, 0.4019], ["Ga", 0.3333, 1.0, 0.4019], ["Ga", 0.1667, 0.1667, 0.4019], ["Ga", 0.3333, 0.5, 0.4019], ["Ga", 0.5, 0.8333, 0.4019], ["Ga", 0.5, 0.3333, 0.4019], ["Ga", 0.6667, 0.6667, 0.4019], ["Ga", 0.8333, 1.0, 0.4019], ["Ga", 0.6667, 0.1667, 0.4019], ["Ga", 0.8333, 0.5, 0.4019], ["Ga", 0.0, 0.8333, 0.4019], ["Ga", 1.0, 0.3333, 0.4019], ["N", 0.0, 0.5, 0.3892], ["N", 0.1667, 0.8333, 0.3892], ["N", 0.0, 0.0, 0.3892], ["N", 0.1667, 0.3333, 0.3892], ["N", 0.3333, 0.6667, 0.3892], ["N", 0.3333, 0.1667, 0.3892], ["N", 0.5, 0.5, 0.3892], ["N", 0.6667, 0.8333, 0.3892], ["N", 0.5, 0.0, 0.3892], ["N", 0.6667, 0.3333, 0.3892], ["N", 0.8333, 0.6667, 0.3892], ["N", 0.8333, 0.1667, 0.3892], ["Ga", 0.0, 0.5, 0.3504], ["Ga", 0.1667, 0.8333, 0.3504], ["Ga", 0.0, 0.0, 0.3504], ["Ga", 0.1667, 0.3333, 0.3504], ["Ga", 0.3333, 0.6667, 0.3504], ["Ga", 0.3333, 0.1667, 0.3504], ["Ga", 0.5, 0.5, 0.3504], ["Ga", 0.6667, 0.8333, 0.3504], ["Ga", 0.5, 0.0, 0.3504], ["Ga", 0.6667, 0.3333, 0.3504], ["Ga", 0.8333, 0.6667, 0.3504], ["Ga", 0.8333, 0.1667, 0.3504], ["N", 0.1667, 0.6667, 0.3377], ["N", 0.3333, 1.0, 0.3377], ["N", 0.1667, 0.1667, 0.3377], ["N", 0.3333, 0.5, 0.3377], ["N", 0.5, 0.8333, 0.3377], ["N", 0.5, 0.3333, 0.3377], ["N", 0.6667, 0.6667, 0.3377], ["N", 0.8333, 1.0, 0.3377], ["N", 0.6667, 0.1667, 0.3377], ["N", 0.8333, 0.5, 0.3377], ["N", 0.0, 0.8333, 0.3377], ["N", 1.0, 0.3333, 0.3377], ["H", 0.3333, 1.0, 0.3175], ["H", 0.1667, 0.1667, 0.3175], ["H", 0.3333, 0.5, 0.3175], ["H", 0.5, 0.8333, 0.3175], ["H", 0.6667, 0.6667, 0.3175], ["H", 0.6667, 0.1667, 0.3175], ["H", 0.8333, 0.5, 0.3175], ["H", 0.0, 0.8333, 0.3175], ["H", 1.0, 0.3333, 0.3175], ["Ga", 0.9925, 0.4827, 0.9956], ["Ga", 0.164, 0.8301, 0.998], ["Ga", 0.9991, 0.009, 0.9983], ["Ga", 0.174, 0.334, 0.9997], ["Ga", 0.3183, 0.657, 0.0037], ["Ga", 0.3378, 0.1651, 0.9989], ["Ga", 0.504, 0.4971, 0.0], ["Ga", 0.6624, 0.8349, 0.0003], ["Ga", 0.4935, 0.9952, 0.0016], ["Ga", 0.685, 0.3345, 0.0003], ["Ga", 0.8394, 0.6717, 0.0064], ["Ga", 0.8276, 0.1811, 0.9976], ["N", 0.1561, 0.6611, 0.013], ["N", 0.3306, 0.9986, 0.0126], ["N", 0.1711, 0.1647, 0.0123], ["N", 0.3398, 0.5017, 0.013], ["N", 0.4915, 0.8253, 0.0128], ["N", 0.5093, 0.3327, 0.0118], ["N", 0.6677, 0.6692, 0.0114], ["N", 0.829, 0.0038, 0.0113], ["N", 0.6583, 0.1576, 0.0142], ["N", 0.8397, 0.5087, 0.014], ["N", 0.0011, 0.8429, 0.0119], ["N", 0.0056, 0.3266, 0.0126], ["Ga", 0.1635, 0.6657, 0.0512], ["Ga", 0.3329, 0.0004, 0.0511], ["Ga", 0.1672, 0.1662, 0.0509], ["Ga", 0.3334, 0.4994, 0.0519], ["Ga", 0.4989, 0.8329, 0.0518], ["Ga", 0.5014, 0.332, 0.0508], ["Ga", 0.6655, 0.667, 0.0518], ["Ga", 0.8338, 0.0022, 0.0503], ["Ga", 0.6665, 0.1654, 0.052], ["Ga", 0.8349, 0.4996, 0.0522], ["Ga", 0.0027, 0.8373, 0.0514], ["Ga", 0.0005, 0.3322, 0.0508], ["N", 0.0, 0.5, 0.0642], ["N", 0.1667, 0.8333, 0.0642], ["N", 0.0, 0.0, 0.0642], ["N", 0.1667, 0.3333, 0.0642], ["N", 0.3333, 0.6667, 0.0642], ["N", 0.3333, 0.1667, 0.0642], ["N", 0.5, 0.5, 0.0642], ["N", 0.6667, 0.8333, 0.0642], ["N", 0.5, 0.0, 0.0642], ["N", 0.6667, 0.3333, 0.0642], ["N", 0.8333, 0.6667, 0.0642], ["N", 0.8333, 0.1667, 0.0642], ["Ga", 0.0, 0.5, 0.103], ["Ga", 0.1667, 0.8333, 0.103], ["Ga", 0.0, 0.0, 0.103], ["Ga", 0.1667, 0.3333, 0.103], ["Ga", 0.3333, 0.6667, 0.103], ["Ga", 0.3333, 0.1667, 0.103], ["Ga", 0.5, 0.5, 0.103], ["Ga", 0.6667, 0.8333, 0.103], ["Ga", 0.5, 0.0, 0.103], ["Ga", 0.6667, 0.3333, 0.103], ["Ga", 0.8333, 0.6667, 0.103], ["Ga", 0.8333, 0.1667, 0.103], ["N", 0.1667, 0.6667, 0.1157], ["N", 0.3333, 1.0, 0.1157], ["N", 0.1667, 0.1667, 0.1157], ["N", 0.3333, 0.5, 0.1157], ["N", 0.5, 0.8333, 0.1157], ["N", 0.5, 0.3333, 0.1157], ["N", 0.6667, 0.6667, 0.1157], ["N", 0.8333, 1.0, 0.1157], ["N", 0.6667, 0.1667, 0.1157], ["N", 0.8333, 0.5, 0.1157], ["N", 0.0, 0.8333, 0.1157], ["N", 1.0, 0.3333, 0.1157], ["Ga", 0.1667, 0.6667, 0.1545], ["Ga", 0.3333, 1.0, 0.1545], ["Ga", 0.1667, 0.1667, 0.1545], ["Ga", 0.3333, 0.5, 0.1545], ["Ga", 0.5, 0.8333, 0.1545], ["Ga", 0.5, 0.3333, 0.1545], ["Ga", 0.6667, 0.6667, 0.1545], ["Ga", 0.8333, 1.0, 0.1545], ["Ga", 0.6667, 0.1667, 0.1545], ["Ga", 0.8333, 0.5, 0.1545], ["Ga", 0.0, 0.8333, 0.1545], ["Ga", 1.0, 0.3333, 0.1545], ["N", 0.0, 0.5, 0.1672], ["N", 0.1667, 0.8333, 0.1672], ["N", 0.0, 0.0, 0.1672], ["N", 0.1667, 0.3333, 0.1672], ["N", 0.3333, 0.6667, 0.1672], ["N", 0.3333, 0.1667, 0.1672], ["N", 0.5, 0.5, 0.1672], ["N", 0.6667, 0.8333, 0.1672], ["N", 0.5, 0.0, 0.1672], ["N", 0.6667, 0.3333, 0.1672], ["N", 0.8333, 0.6667, 0.1672], ["N", 0.8333, 0.1667, 0.1672], ["Ga", 0.0, 0.5, 0.206], ["Ga", 0.1667, 0.8333, 0.206], ["Ga", 0.0, 0.0, 0.206], ["Ga", 0.1667, 0.3333, 0.206], ["Ga", 0.3333, 0.6667, 0.206], ["Ga", 0.3333, 0.1667, 0.206], ["Ga", 0.5, 0.5, 0.206], ["Ga", 0.6667, 0.8333, 0.206], ["Ga", 0.5, 0.0, 0.206], ["Ga", 0.6667, 0.3333, 0.206], ["Ga", 0.8333, 0.6667, 0.206], ["Ga", 0.8333, 0.1667, 0.206], ["N", 0.1667, 0.6667, 0.2187], ["N", 0.3333, 1.0, 0.2187], ["N", 0.1667, 0.1667, 0.2187], ["N", 0.3333, 0.5, 0.2187], ["N", 0.5, 0.8333, 0.2187], ["N", 0.5, 0.3333, 0.2187], ["N", 0.6667, 0.6667, 0.2187], ["N", 0.8333, 1.0, 0.2187], ["N", 0.6667, 0.1667, 0.2187], ["N", 0.8333, 0.5, 0.2187], ["N", 0.0, 0.8333, 0.2187], ["N", 1.0, 0.3333, 0.2187], ["H", 0.3333, 1.0, 0.2389], ["H", 0.1667, 0.1667, 0.2389], ["H", 0.3333, 0.5, 0.2389], ["H", 0.5, 0.8333, 0.2389], ["H", 0.6667, 0.6667, 0.2389], ["H", 0.6667, 0.1667, 0.2389], ["H", 0.8333, 0.5, 0.2389], ["H", 0.0, 0.8333, 0.2389], ["H", 1.0, 0.3333, 0.2389], ["O", 0.0032, 0.5263, 0.5935], ["O", 0.3132, 0.1876, 0.7018], ["O", 0.723, 0.6751, 0.8031], ["O", 0.1693, 0.8325, 0.9636], ["O", 0.4459, 0.9809, 0.7978], ["Sr", 0.3892, 0.3605, 0.7803], ["Sr", 0.2176, 0.1703, 0.8653], ["Si", 0.9281, 0.1062, 0.9429], ["O", 0.6238, 0.6194, 0.6458], ["O", 0.5075, 0.9853, 0.596], ["O", 0.246, 0.7786, 0.8576], ["O", 0.6607, 0.8524, 0.8804], ["Si", 0.5901, 0.6997, 0.8125], ["Sr", 0.6408, 0.058, 0.8313], ["O", 0.0352, 0.0147, 0.7981], ["O", 0.7584, 0.1215, 0.8776], ["O", 0.5356, 0.3383, 0.7326], ["Si", 0.3502, 0.8027, 0.7259], ["O", 0.1129, 0.2758, 0.7876], ["O", 0.1371, 0.2255, 0.6721], ["O", 0.4619, 0.5033, 0.5913], ["O", 0.7651, 0.8807, 0.7208], ["Sr", 0.7461, 0.3981, 0.7552], ["O", 0.0258, 0.2688, 0.9358], ["Sr", 0.3039, 0.9656, 0.621], ["O", 0.2268, 0.6494, 0.7163], ["O", 0.3171, 0.1685, 0.5957], ["O", 0.7882, 0.0931, 0.959], ["O", 0.5111, 0.9897, 0.9649], ["O", 0.7384, 0.6691, 0.8832], ["Si", 0.4828, 0.2835, 0.7034], ["Si", 0.1534, 0.8187, 0.8755], ["Si", 0.0137, 0.2967, 0.7662], ["O", 0.067, 0.9694, 0.6834], ["Si", 0.3201, 0.9472, 0.779], ["O", 0.818, 0.9879, 0.6339], ["O", 0.1635, 0.8468, 0.7937], ["Si", 0.0749, 0.5025, 0.7238], ["Sr", 0.2772, 0.6951, 0.817], ["O", 0.9585, 0.5435, 0.7303], ["Sr", 0.5069, 0.3744, 0.6237], ["O", 0.609, 0.4052, 0.7957], ["Si", 0.2008, 0.1209, 0.6768], ["O", 0.3672, 0.3502, 0.9201], ["Si", 0.3301, 0.4602, 0.9038], ["O", 0.8719, 0.6755, 0.5947], ["Si", 0.3697, 0.3358, 0.9526], ["O", 0.4931, 0.7968, 0.7303], ["O", 0.1183, 0.4398, 0.75], ["Sr", 0.9287, 0.1269, 0.7005], ["Si", 0.6271, 0.5962, 0.6772], ["O", 0.3686, 0.1925, 0.9614], ["Sr", 0.692, 0.175, 0.6198], ["O", 0.9911, 0.034, 0.9616], ["Si", 0.6169, 0.8342, 0.7085], ["Sr", 0.8068, 0.9191, 0.7689], ["O", 0.5527, 0.6886, 0.6901], ["Si", 0.8323, 0.9925, 0.6021], ["O", 0.8225, 0.3366, 0.9774], ["O", 0.6499, 0.8646, 0.8092], ["O", 0.0201, 0.1681, 0.838], ["O", 0.0457, 0.3945, 0.7002], ["Si", 0.9144, 0.4146, 0.8099], ["O", 0.6955, 0.8526, 0.5909], ["O", 0.1483, 0.8053, 0.5894], ["O", 0.0655, 0.4873, 0.8229], ["Sr", 0.5309, 0.7952, 0.6265], ["Si", 0.8458, 0.6292, 0.8673], ["O", 0.8014, 0.3003, 0.8294], ["Si", 0.0147, 0.6711, 0.604], ["O", 0.782, 0.6566, 0.6874], ["O", 0.5212, 0.4234, 0.6834], ["O", 0.5497, 0.1839, 0.6919], ["O", 0.9947, 0.7681, 0.8617], ["O", 0.8739, 0.6205, 0.9359], ["Si", 0.1069, 0.4407, 0.9396], ["O", 0.1267, 0.5044, 0.9691], ["O", 0.2609, 0.5162, 0.9255], ["Sr", 0.6934, 0.6652, 0.9343], ["O", 0.2302, 0.3836, 0.8797], ["Si", 0.7265, 0.9982, 0.897], ["O", 0.3122, 0.8546, 0.7526], ["O", 0.8739, 0.5336, 0.7987], ["O", 0.6319, 0.8258, 0.9627], ["O", 0.8435, 0.1383, 0.5914], ["O", 0.4471, 0.5991, 0.7975], ["Sr", 0.2711, 0.4697, 0.6799], ["Si", 0.1022, 0.942, 0.7794], ["Sr", 0.3059, 0.9663, 0.9315], ["O", 0.4999, 0.9982, 0.6528], ["O", 0.1105, 0.7353, 0.905], ["O", 0.2393, 0.3356, 0.9662], ["O", 0.8606, 0.0169, 0.9154], ["Si", 0.5122, 0.0223, 0.6841], ["O", 0.0074, 0.4766, 0.9216], ["Si", 0.3209, 0.5049, 0.6019], ["O", 0.0437, 0.7128, 0.6348], ["Sr", 0.1394, 0.1927, 0.6215], ["O", 0.9269, 0.1602, 0.7485], ["O", 0.2674, 0.0589, 0.7694], ["Sr", 0.8829, 0.7905, 0.6433], ["Sr", 0.982, 0.3389, 0.8649], ["O", 0.1815, 0.371, 0.59], ["O", 0.6328, 0.9784, 0.6933], ["O", 0.8754, 0.5301, 0.8869], ["Si", 0.1062, 0.1734, 0.8124], ["O", 0.487, 0.5943, 0.8963], ["O", 0.288, 0.1323, 0.6503], ["Si", 0.6071, 0.6904, 0.8744], ["O", 0.7544, 0.5398, 0.8424], ["O", 0.3418, 0.6554, 0.5927], ["Si", 0.9665, 0.5961, 0.9151], ["O", 0.3184, 0.4871, 0.6336], ["Sr", 0.9841, 0.7722, 0.7138], ["Si", 0.6274, 0.963, 0.9516], ["O", 0.3751, 0.9112, 0.7016], ["O", 0.9761, 0.9957, 0.5929], ["O", 0.2276, 0.9804, 0.8848], ["O", 0.5581, 0.6532, 0.8445], ["O", 0.6518, 0.3279, 0.5956], ["O", 0.513, 0.4779, 0.963], ["O", 0.9017, 0.3295, 0.7815], ["Si", 0.7345, 0.5349, 0.8103], ["O", 0.6056, 0.9636, 0.9199], ["O", 0.99, 0.8653, 0.7568], ["O", 0.2659, 0.222, 0.819]]}, "definitions": "The barrier for holes is the channel's valence edge less the insulator's, and that for electrons is the insulator's conduction edge less the channel's. By our own rule, the glass's valence edge passes over one filled level for every 20 anions, which in oxides usually puts it 0.2 to 0.7 eV under the highest, and with nitrogen can put it further. Its conduction edge passes over up to as many empty levels that are spread over fewer than ten atoms.", "run_times": ["r²SCAN and HSE06 on the channel's crystal (4 atoms): 11 s on 16 vCPUs (Intel Xeon).", "melt, quench and vibrations of the glass with PET-MAD, 6 runs (112 atoms): 1,061 to 1,990 s each on 4 vCPUs (AMD EPYC, Intel Xeon).", "r²SCAN relaxation of the glass in the DFT code, 6 runs (112 atoms): 178 to 519 s each on 16 vCPUs (AMD EPYC, Intel Xeon).", "levels of the glass in the DFT code, once with HSE06 and twice with dielectric-dependent PBE0, 6 runs (112 atoms): 252 to 807 s each on 16 vCPUs (AMD EPYC).", "melt and quench of the insulator on the channel with PET-MAD, 10 runs (294 atoms): 1,393 to 2,003 s each on 16 vCPUs (AMD EPYC).", "r²SCAN relaxation of the stack in the DFT code, 10 runs (384 atoms): 543 to 762 s each on 16 vCPUs (AMD EPYC, Intel Xeon)."]}